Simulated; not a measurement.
{"formula": "CuGa5Se8", "space_group": "P-42m", "property": "lattice thermal conductivity", "of": {"temperature_K": 600}, "method": {"name": "the phonons' Boltzmann equation with three-phonon, four-phonon and isotope scattering, and wave-like tunnelling between branches, on forces from r²SCAN", "program": "The DFT code, phono3py 4.13 and FourPhonon 1.3, with our own scripts for the force constants", "known_error": "In our test of r²SCAN near 300 K on 44 crystals that are bonded in three dimensions, it lay typically 13% above single crystals' measured values and 50% above polycrystals', and one in ten was off by a factor of 2."}, "notes": ["The crystal is taken as perfectly ordered, and any mixing of its elements on one kind of site, as in a solid solution, would usually lower the conductivity, and greatly if their masses differ widely.", "The conductivity is a mean over directions, for the perfect lattice as it is at 0 K, whether or not that survives to this temperature.", "The force constants were fitted to the forces in 100 randomly displaced supercells, with Born charges found by perturbation theory with r²SCAN.", "The strongest bonds set the cubic forces' share, which says little of a loosely held atom.", "The carriers' medians are weighted by the heat that each mode carries, and that of the free path needn't be the product of the other two. These medians follow whichever modes still carry the heat, so more scattering can raise them.", "Branches are counted from the lowest at each wavevector.", "The phonons' mesh has 605 wavevectors, and a listed mode's share of the heat is that of all its equivalent wavevectors together. The modes nearest Γ also stand for the longer waves that the mesh misses, so their shares, and those of the lowest frequencies, depend on the mesh. The four-phonon rates are sampled at random, so the lifetime and share of a mode that is scattered mostly that way can be far off.", "Tunnelling between branches is in the conductivity, and is left out of the shares of the heat and of the medians.", "An element's sites are numbered in the order in which the structure lists them.", "Wavevectors q are in the reciprocal axes of the conventional cell.", "The remaining notes are on the crystal's structure and ground state.", "r²SCAN puts Cu's and Ag's filled d levels too high, so such a compound's gap is typically 0.6 to 1.1 eV too narrow, and can close."], "values": {"conductivity_W_per_m_K": 3.1, "conductivity_by_axis_W_per_m_K": {"a": 3.5, "b": 3.5, "c": 2.3}, "isotopically_pure_conductivity_W_per_m_K": 3.1, "conductivity_in_100_nm_grains_W_per_m_K": 2.0, "conductivity_by_axis_within_one_100_nm_grain_W_per_m_K": {"a": 2.3, "b": 2.3, "c": 1.4}, "frequency_below_which_heat_is_carried_in_100_nm_grains_cm-1": {"50%": 46, "90%": 89}, "percent_of_heat_by_the_lowest_three_branches_in_100_nm_grains": 64, "lattice_thermal_diffusivity_mm2_per_s": 1.8, "isochoric_heat_capacity_MJ_per_m3_K": 1.71, "heat_carriers": {"median_free_path_nm": 45, "median_speed_km_per_s": 2.0, "median_lifetime_ps": 20, "percent_of_heat_capacity_that_carries_half_the_heat": 0.94}, "frequency_below_which_heat_is_carried_cm-1": {"50%": 38, "90%": 79}, "percent_of_heat_by_frequency_cm-1": {"0 to 20": 14, "20 to 30": 19, "30 to 40": 21, "40 to 50": 18, "50 to 60": 11, "60 to 70": 5, "70 to 80": 3, "80 to 90": 3, "90 to 100": 3, "over 100": 4}, "percent_of_heat_by_branch": {"1": 30, "2": 22, "3": 23, "4": 6, "5": 4, "6": 2, "7 to 42": 14}, "modes_that_carry_the_most_heat": [{"branch": 3, "at": "q = (1/11, 0, 0)", "equivalent_wavevectors": 4, "frequency_cm-1": 20, "speed_km_per_s": 3.6, "lifetime_ps": 77, "percent_of_heat": 5.0}, {"branch": 3, "at": "q = (1/11, 0, 1/5)", "equivalent_wavevectors": 8, "frequency_cm-1": 31, "speed_km_per_s": 3.6, "lifetime_ps": 29, "percent_of_heat": 3.3}, {"branch": 1, "at": "q = (1/11, 0, 1/5)", "equivalent_wavevectors": 8, "frequency_cm-1": 15, "speed_km_per_s": 1.8, "lifetime_ps": 95, "percent_of_heat": 2.9}, {"branch": 1, "at": "q = (1/11, 0, 0)", "equivalent_wavevectors": 4, "frequency_cm-1": 14, "speed_km_per_s": 2.5, "lifetime_ps": 86, "percent_of_heat": 2.7}, {"branch": 2, "at": "q = (1/11, 0, 0)", "equivalent_wavevectors": 4, "frequency_cm-1": 16, "speed_km_per_s": 2.8, "lifetime_ps": 63, "percent_of_heat": 2.4}, {"branch": 3, "at": "q = (1/11, 1/11, 0)", "equivalent_wavevectors": 4, "frequency_cm-1": 33, "speed_km_per_s": 3.9, "lifetime_ps": 33, "percent_of_heat": 2.1}, {"branch": 1, "at": "q = (1/11, 1/11, 0)", "equivalent_wavevectors": 4, "frequency_cm-1": 13, "speed_km_per_s": 1.6, "lifetime_ps": 160, "percent_of_heat": 1.9}, {"branch": 3, "at": "q = (1/11, 1/11, 1/5)", "equivalent_wavevectors": 8, "frequency_cm-1": 41, "speed_km_per_s": 3.7, "lifetime_ps": 18, "percent_of_heat": 1.9}], "heat_capacity_weighted_anharmonic_linewidth_percent_of_frequency": 2.4, "cubic_forces_at_classical_thermal_displacements_percent_of_harmonic": 26, "four_phonon_percent_of_heat_carrying_phonons_scattering": 17, "tunnelling_percent_of_conductivity": 6}, "structure": {"cell": {"a": 5.467, "c": 11.195}, "sites": [["Cu", "1a", 0, 0, 0], ["Ga", "1b", 0.5, 0.5, 0.5], ["Ga", "4m", 0, 0.5, 0.2455], ["Se", "4n", 0.2351, 0.2351, 0.3837], ["Se", "4n", 0.2592, 0.2592, 0.8802]], "relaxed_in": "r²SCAN", "starting_structure": "a calculated one from the Materials Project"}, "ground_state": {"method": "r²SCAN", "program": "dft", "energy_above_hull_meV_per_atom": 2, "magnetic_order": "none"}, "notes_on_the_results": {"notes": ["The conductivity would be 21% higher without four-phonon scattering, and 1% lower in the relaxation-time approximation.", "Our own correction for the longest sound waves, which phono3py's mesh samples poorly, gives 12% of the conductivity.", "The grains' walls are taken to scatter every phonon. The conductivity in grains includes 0.18 W/(m K) of tunnelling, which was calculated again with the walls' scattering added to the modes' widths. The values by axis within one grain include tunnelling.", "Tunnelling isn't calculated again for the mean values without four-phonon scattering and with one isotope of each element, but is held at 0.18 W/(m K).", "By the fitted force constants, the lowest optical mode at Γ is 57 cm⁻¹, moving the atoms mostly perpendicular to c, with 55% of its kinetic energy on Se (39% on Se2 and 16% on Se1), 34% on Ga (31% on Ga2) and 11% on Cu; and the lowest mode of the waves that double the cell, at Z, is 31 cm⁻¹, moving the atoms mostly perpendicular to c, with 58% of its kinetic energy on Se (41% on Se1 and 17% on Se2) and 39% on Ga (29% on Ga2 and 10% on Ga1). Under 40 cm⁻¹ the fit can be off by tens of cm⁻¹, and can hide a weak instability. A mode can be low because its atoms are heavy, so these shares needn't show which atom is held most loosely.", "A separate calculation of its harmonic spectrum, by frozen waves, found no imaginary mode at its own wavevectors."]}, "run_times": {"this_property": ["Drawing of randomly displaced supercells: 1 s on 4 vCPUs (Intel Xeon).", "r²SCAN single point, 80 runs: from 31 s (70 atoms, 3 k-points) to 7.2 min (56 atoms, 12 k-points) on 4 vCPUs, summing to 2.5 h.", "r²SCAN single point, 15 runs: from 14 s (42 atoms, 12 k-points) to 48 s (70 atoms, 2×2×2 k-mesh) on 16 vCPUs, summing to 6.8 min.", "r²SCAN single point, 9 runs (70 atoms, 2×2×2 k-mesh): 3 to 5 s each on one H100 GPU, summing to 31 s.", "r²SCAN DFPT permittivity and Born charges with their ground state (14 atoms, 64 k-points, 216-point k-mesh for the density and further k-points of its own for the field's response): 5.8 min on 4 vCPUs (Intel Xeon 6975P-C).", "phono3py and FourPhonon, phonon Boltzmann transport with three-phonon scattering and randomly sampled four-phonon processes, after a fit of force constants to given forces (14 atoms, 605 three-phonon q-points): 3.4 min on 16 vCPUs (AMD EPYC).", "Together these used 13 vCPU-hours and 31 s of an H100."]}}